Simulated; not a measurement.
{"formula": "SrAg2GeSe2S2", "space_group": "C2", "property": "spin–orbit splittings at the band edges", "method": {"name": "r²SCAN with spin–orbit coupling", "program": "dft", "known_error": "In our tests on 11 semiconductors with no atom heavier than tellurium, r²SCAN's split-off energies were typically 5% under the measured ones (in Carrier and Wei, arXiv:cond-mat/0403409), while its gaps are usually too narrow, and its spin splittings have had only one test against measurement (Sakano et al., arXiv:1205.3005)."}, "notes": ["The bands, and so the gap, were made self-consistent with spin–orbit coupling, with no atom moved.", "Coordinates of k are in the reciprocal axes of the conventional cell.", "The remaining notes are on the crystal's structure and ground state.", "r²SCAN puts Cu's and Ag's filled d levels too high, so such a compound's gap is typically 0.6 to 1.1 eV too narrow, and can close."], "caution": "Some of these results are doubtful; see the notes after them.", "structure": {"cell": {"a": 10.481, "b": 6.945, "c": 7.131, "beta": 131.74}, "sites": [["Ag", "4c", 0.1929, 0, 0.6766], ["Sr", "2a", 0, 1.0054, 0], ["Ge", "2b", 0, 0.4947, 0.5], ["Se", "4c", 0.1655, 0.6952, 0.8589], ["S", "4c", 0.1682, 0.3133, 0.4857]], "relaxed_in": "r²SCAN", "starting_structure": "a calculated one from the Open Quantum Materials Database"}, "values": {"r²SCAN_gap_without_the_coupling_eV": 0.6, "r²SCAN_gap_with_the_coupling_eV": 0.6, "valence_top_at": "zone-boundary point k = (1, 0, 0)", "conduction_bottom_at": "Γ", "valence_spin_splitting_meV": 0, "valence_spin_splitting_coefficient_α_eV_Å": 0.06, "conduction_spin_splitting_meV": 0, "conduction_spin_splitting_coefficient_α_eV_Å": "under 0.05"}, "ground_state": {"method": "r²SCAN", "program": "dft", "energy_above_hull_meV_per_atom": 7, "magnetic_order": "none"}, "notes_on_the_results": {"notes": ["r²SCAN's gap with the coupling, 0.60 eV, is well under HSE06's with spin–orbit coupling, 1.10, which can make the spin splittings many times too large.", "Without the coupling, neither edge is a threefold level that lies clear of the other bands, so no split-off energy is given.", "Spins at the valence edge: the band's two branches lie within 1 meV of each other. Near the zone-boundary point k = (1, 0, 0) they part by 2αk, with a linear coefficient α of 0.06 eV Å roughly along [1 0 3], under 0.05 along [0 1 0], and next to nothing at right angles to both. The spins mix Rashba's pattern with a radial one. Their component along any one axis makes up at most 84% of their squared length, with each direction of k weighted by its splitting squared. Rashba's pattern makes up 45% of the spins' squared length, with the same weights.", "Spins at the conduction edge: the band's two branches lie within 1 meV of each other. Near Γ they have no splitting that is linear in k, or one with a coefficient under 0.05 eV Å. The fit gives about 0.033, which is too small to be resolved here."]}, "run_times": {"this_property": ["r²SCAN+SOC single point with band energies (8 atoms, 72 k-points, with a search for the band edges over many further k-points): 42 s on 16 vCPUs (AMD EPYC)."]}}